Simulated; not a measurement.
{"formula": "InGa7As8", "space_group": "F-43m", "property": "point defect", "of": {"defect": "In on Ga's site", "site": ["Ga", "4b", 0.5, 0.5, 0.5]}, "method": {"name": "HSE06 supercell at one k-point, with the atoms held where r²SCAN left them after a search in PBEsol, and corrected for its size", "program": "VASP 6.6.1, with our DFT code for the band gap and the permittivities, and pydefect 0.10.1 for the correction", "known_error": "This sort of defect wasn't checked systematically, but donors' levels deeper than 0.1 eV were 0.3 eV from measured ones on average, and anion vacancies' 0.5 eV."}, "notes": ["VASP then ran HSE06 on one of the defect's structures and on the perfect cell, with the atoms held. Those are the states that were stable in r²SCAN or might become so, and the hybrid hasn't tested any other charge. The valence-band top is the perfect cell's highest level, moved by r²SCAN's step from its k-point to the true top, and the gap of 1.1 eV is HSE06's by our DFT code.", "An electron that might trap itself beside it wasn't sought. Only the nearest neighbours are listed, so longer bonds may be left out."], "structure": {"cell": {"a": 11.448}, "sites": [["In", "4a", 0, 0, 0], ["Ga", "4b", 0.5, 0.5, 0.5], ["Ga", "24g", 0.0001, 0.25, 0.25], ["As", "16e", 0.1298, 0.1298, 0.1298], ["As", "16e", 0.625, 0.625, 0.625]], "relaxed_in": "r²SCAN", "starting_structure": "an ordered model of a disordered alloy, made by putting other elements into a structure from the Materials Project or the Crystallography Open Database and relaxing it with the learned potential PET-OMat"}, "values": {"host_band_gap_eV": 1.05, "stable_charges": [0], "transition_levels": []}, "ground_state": {"method": "r²SCAN", "program": "our DFT code", "energy_above_hull_meV_per_atom": 14, "magnetic_order": "none"}, "notes_on_the_results": {"notes": ["Charges from +2 to −2 were calculated, in a supercell of 64 atoms whose images lie 11.4 Å apart. There, at one mean-value k-point, away from Γ, VASP relaxed 13 defect structures with PBEsol, and then, with r²SCAN, the best at each charge that the defect held. A relaxation stops, often at its first step in the second functional, once it is predicted to gain under 4 meV more in the first or 8 meV in the second, and that gain is counted. One that runs out of steps may have up to 50 meV left. The size correction (after Kumagai and Oba) uses a static permittivity of 14.1. Of two sites it is on the one that is lowest at a charge of 0, by 0.08 eV in PBEsol. Its other charges were started only there, and on another site its levels may differ.", "The defect is neutral at every Fermi level, with no level found in the gap. No positive state was found to be stable in the gap. No negative state was found to be stable in the gap.", "Counting from the valence-band top, the study from r²SCAN's energies, in the same gap, has no level in the gap.", "At a charge of 0, it has 4 As at 2.61 Å, where Ga had 4 As at 2.48 Å.", "The remaining notes are on the crystal's structure and ground state.", "At its size, the gap in r²SCAN is typically 20 to 40% too narrow, by our tests, and can be under half the real one."]}, "run_times": {"this_property": ["Our DFT code, r²SCAN single point (16 atoms, 3×3×3 k-mesh): 6 s on 4 vCPUs (AMD EPYC).", "Our DFT code, HSE06 single point (16 atoms, 4×4×4 k-mesh): 68 s on 16 vCPUs (AMD EPYC).", "Our DFT code, r²SCAN single point with band energies (16 atoms, 4×4×4 k-mesh, bands at 4 k-points): 10 s on 4 vCPUs (AMD EPYC).", "Our DFT code, r²SCAN DFPT Γ-point phonons, permittivity and Born charges with their ground state (16 atoms, 5×5×5 k-mesh, 5×5×5 k-mesh for the density and further k-points of its own for the field's response): 1.9 min on 16 vCPUs (AMD EPYC).", "pydefect, finite-size charge corrections, 11 runs: 1 to 4 s each on 4 vCPUs, summing to 26 s.", "Its runs, timed or not, include those on the perfect crystal, and the semilocal search for the defect's structures."]}}